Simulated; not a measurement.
{"formula": "MnRhSb", "space_group": "F-43m", "property": "surface energy and work function", "of": {"face": "(1 1 1)", "terminations": ["Sb, with Rh at 0.88 Å beneath it as cut", "Mn, with Rh at 0.88 Å beneath it as cut"]}, "method": {"name": "r²SCAN on a slab", "program": "dft", "known_error": "In our r²SCAN tests on four faces of Fe and Ni, work functions were 0.25 to 1.0 eV too low, and Fe's mean surface energy matched measurement; other magnets' are untested."}, "notes": ["The slab was started in the crystal's magnetic order, and no other was tried at the face.", "The surface stress is rough: in our test on one face of a metal, it went from 0.8 to 1.9 N/m with the mesh and the thickness.", "The moments are sizes, for each element's outermost atoms, however deep those lie. Each is within a sphere whose radius is about 0.4 of its atom's shortest bond, so a change in that bond at the face changes the value by that alone.", "The cut breaks 18.6 Mn–Sb (3.05 Å), 6.2 Mn–Rh (2.64 Å) and 6.2 Rh–Sb (2.64 Å) bonds per nm², for the two new faces together.", "The slab's two sides differ, so its energy and stress are their means, and any pair of numbers is in the order of the terminations.", "The slab is bare and stoichiometric. A learned potential (PET-OMat) chose its cut and starting positions, from which r²SCAN relaxed it, with its middle held. A reconstruction may have been missed, and no other thickness was tried.", "The values leave out spin–orbit coupling.", "The remaining notes are on the crystal's structure and ground state.", "A real form can lie above another if it is made at high pressure or temperature. DFT can also misrank two forms, as r²SCAN puts rutile above anatase, and hcp Co above bcc.", "r²SCAN can give a metal moments that are too large, or that the real one lacks, and can choose the wrong order.", "r²SCAN's large moments on Mn made several metals' volumes over 5% too large in our tests."], "caution": "The crystal's structure or ground state is in some doubt; see the notes after the results.", "structure": {"cell": {"a": 6.101}, "sites": [["Mn", "4a", 0, 0, 0], ["Rh", "4c", 0.25, 0.25, 0.25], ["Sb", "4b", 0.5, 0.5, 0.5]], "relaxed_in": "r²SCAN", "starting_structure": "a measured one from the Crystallography Open Database", "slab": {"atoms": 12, "thickness_A": 14.1, "surface_cell": {"a": 4.31, "b": 4.31, "gamma": 120.0}}}, "values": {"mean_surface_energy_J_per_m2": 1.09, "work_function_eV": [4.7, 3.68], "mean_tensile_surface_stress_averaged_over_directions_N_per_m": -0.7, "outer_atoms_move_out_from_slab_middle_A": [{"Sb": -0.15}, {"Mn": -0.22}], "moment_within_spheres_of_topmost_atoms_μB": [{"Mn": 3.93}, {"Mn": 4.09}], "their_moment_within_spheres_in_the_crystal_μB": [{"Mn": 3.94}, {"Mn": 3.94}]}, "ground_state": {"method": "r²SCAN", "program": "dft", "energy_above_hull_meV_per_atom": 27, "magnetic_order": "ferromagnetic", "kind_of_order_is_decided_in_this_method": false}, "notes_on_the_results": {"notes": ["The remaining notes are on the crystal's structure and ground state.", "The crystal lies 27 meV per atom above another structure of this formula, one built by analogy with a form of MnCoSb, in space group Fm-3m.", "The magnetic order is undecided, since the lowest states are too close to rank with confidence."]}, "run_times": {"this_property": ["The learned potential PET-OMat, first guess at the structure, which DFT may not use (3 atoms): 7 s on 4 vCPUs (AMD EPYC).", "The learned potential PET-OMat, screening and relaxations of candidate slabs, 3 runs (at most 96 atoms): from 26 s (1 face) to 68 s (7 faces) on 16 vCPUs (AMD EPYC), summing to 2.0 min.", "r²SCAN relaxation in a fixed cell, 5 runs (spin-polarised, cell with vacuum): from 21 s (12 atoms, 81 k-points, 4 steps) to 71 s (24 atoms, 45 k-points, 5 steps) on 16 vCPUs (AMD EPYC), summing to 3.8 min.", "r²SCAN single point, 7 runs (spin-polarised): from 24 s (12 atoms, 169 k-points, cell with vacuum) to 1.7 min (6 atoms, 2,002 k-points) on 16 vCPUs (AMD EPYC), summing to 6.6 min.", "r²SCAN single point, 3 runs (3 atoms, spin-polarised): from 79 s (3,211 k-points) to 2.5 min (3,627 k-points) on 4 vCPUs (AMD EPYC), summing to 5.3 min.", "Together these used 3.7 vCPU-hours.", "These runs were for 5 cuts of its faces together."]}}